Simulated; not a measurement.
{"formula": "MgZnW2N4", "space_group": "P-3m1", "property": "orbital make-up of the electronic states", "method": {"name": "r²SCAN, with Löwdin's projections of the states", "program": "our DFT code", "known_error": "In our tests on 61 crystals, our DFT code and VASP agreed within 0.05 eV on a centre and 1 point on a share nine times in ten, but another choice of orbitals often changes a share by 10 to 60% of itself, and typically moves a centre by 0.1 eV, or by 0.3 for an early metal's d and 0.7 for a metal's p."}, "notes": ["Our DFT code projects the states on free atoms' orbitals, made orthogonal by Löwdin's method, and our own script averages over energy, so counts and shares are approximate.", "A shell's centre is the mean energy of the middle 80% of its filled states, over all its element's atoms, and its marks are the means around their 10% and 90% points. Its count includes its share of the bonds, so a formally empty shell has one too.", "What a shell has below the lowest energy that is counted, as in the 2s bands of N, O and F, is left out, so its count can be short.", "In our tests against measurement (in arXiv:1505.05245 and arXiv:2007.11150), r²SCAN put the d states of Zn and Cd 1.6 to 3.2 eV too high.", "Energies are from the valence-band top, and states are counted down to −12 eV, or −17 for Zn 3d. A shell may have gaps between its marks, so its centre is a mean and needn't be a level. Weight in a distant band can pull a mark far out, and the centre too.", "The shares of the highest filled and the lowest empty state are means over any states that are degenerate with them. Those within 0.3 eV can differ, since a flatter band nearby can outweigh that state.", "The rest of the states lies in shells that aren't named, such as most elements' outer s, or in no orbital, as between the atoms. Most metals' empty p shells aren't projected on, so their neighbours' counts and shares take in part of that weight.", "These states are calculated without spin–orbit coupling, which would split W 5d."], "structure": {"cell": {"a": 2.907, "c": 10.664}, "sites": [["Mg", "1a", 0, 0, 0], ["Zn", "1b", 0, 0, 0.5], ["W", "2d", "1/3", "2/3", 0.2475], ["N", "2d", "1/3", "2/3", 0.6306], ["N", "2d", "1/3", "2/3", 0.874]], "relaxed_in": "r²SCAN", "starting_structure": "a calculated one from the Open Quantum Materials Database"}, "values": {"filled_shells": {"Zn 3d": {"electrons_per_atom": 10.0, "centre_eV": -7.8, "lower_mark_eV": -8.7, "upper_mark_eV": -5.8}, "W 5d": {"electrons_per_atom": 4.0, "centre_eV": -4.76, "lower_mark_eV": -8.4, "upper_mark_eV": -1.8}, "N 2p": {"electrons_per_atom": 4.4, "centre_eV": -5.47, "lower_mark_eV": -8.4, "upper_mark_eV": -2.9}}, "shares_within_0.3_eV_of_the_valence_band_top_percent": {"W 5d": 56, "N 2p": 40, "the rest": 4}, "shares_within_0.3_eV_of_the_conduction_band_bottom_percent": {"W 5d": 53, "N 2p": 14, "the rest": 34}, "shares_of_the_highest_filled_state_percent": {"W 5d": 56, "N 2p": 41, "the rest": 3}, "shares_of_the_lowest_empty_state_percent": {"W 5d": 53, "N 2p": 12, "the rest": 35}}, "ground_state": {"method": "r²SCAN", "program": "our DFT code", "energy_above_hull_meV_per_atom": 17, "magnetic_order": "none"}, "notes_on_the_results": {"notes": ["The remaining notes are on the crystal's structure and ground state.", "At its size, the gap in r²SCAN is typically 20 to 40% too narrow, by our tests, and can be under half the real one."]}, "run_times": {"this_property": ["Our DFT code, r²SCAN single point with density of states (8 atoms, 432 k-points, 2,904-point k-mesh for the density of states): 8 s on 16 vCPUs (AMD EPYC)."]}}